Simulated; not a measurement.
{"formula": "BaAg2S2", "space_group": "P-3m1", "property": "surface energy and band edges", "of": {"face": "(1 0 -1 2)", "termination": "S, with Ag at 0.24 Å beneath it as cut"}, "method": {"name": "r²SCAN on a slab, with HSE06 for the band edges that are marked so", "program": "dft", "known_error": "In our tests on ten faces, ionisation energies were on average 0.4 eV off in HSE06 and 0.8 in r²SCAN, and up to 1.1 and 1.7 too low (MgO), and seven faces' affinities 0.3 and 0.4 eV off on average, and up to 0.9 and 1.2; the surface energy is untested."}, "notes": ["The band edges are the crystal's own, and leave out the face's states in the gap.", "The cut breaks 8.7 Ag–S (2.66 to 2.68 Å) and 4.3 Ba–S (3.14 Å) bonds per nm², besides 4.3 Ag–Ag (3.10 Å) contacts, for the two new faces together.", "The slab is bare and stoichiometric. A learned potential (PET-OMat) chose its cut and starting positions, from which r²SCAN relaxed it, with its middle held. A reconstruction may have been missed.", "The remaining notes are on the crystal's structure and ground state.", "A real form can lie above another if it is made at high pressure or temperature. DFT can also misrank two forms, as r²SCAN puts rutile above anatase, and hcp Co above bcc.", "r²SCAN puts Cu's and Ag's filled d levels too high, so such a compound's gap is typically 0.6 to 1.1 eV too narrow, and can close."], "caution": "The crystal's structure or ground state is in some doubt; see the notes after the results.", "structure": {"cell": {"a": 4.385, "c": 7.241}, "sites": [["Ag", "2d", "1/3", "2/3", 0.3764], ["Ba", "1a", 0, 0, 0], ["S", "2d", "1/3", "2/3", 0.7441]], "relaxed_in": "r²SCAN", "starting_structure": "a measured one from the Crystallography Open Database", "slab": {"atoms": 40, "thickness_A": 21.0, "surface_cell": {"a": 4.38, "b": 10.49, "gamma": 90.0}}}, "values": {"surface_energy_J_per_m2": 0.38, "ionisation_energy_eV": 4.67, "electron_affinity_eV": 3.3, "ionisation_energy_hse06_eV": 5.08, "electron_affinity_hse06_eV": 3.11, "gap_at_face_eV": 1.15, "filled_surface_states_above_valence_top_eV": 0.23, "tensile_surface_stress_averaged_over_directions_N_per_m": 0.2, "outer_atoms_move_out_from_slab_middle_A": {"S": -0.04}}, "ground_state": {"method": "r²SCAN", "program": "dft", "energy_above_hull_meV_per_atom": 26, "magnetic_order": "none"}, "notes_on_the_results": {"notes": ["The remaining notes are on the crystal's structure and ground state.", "The crystal lies 26 meV per atom above another structure of this formula, one from our own calculations in space group R-3."]}, "run_times": {"this_property": ["The learned potential PET-OMat, first guess at the structure, which DFT may not use (5 atoms): 8 s on 4 vCPUs (Intel Xeon).", "The learned potential PET-OMat, screening and relaxations of candidate slabs, 3 runs (at most 128 atoms): from 16 s (1 face) to 3.1 min (12 faces) on 16 vCPUs (AMD EPYC), summing to 4.2 min.", "r²SCAN relaxation in a fixed cell, 4 runs (8 k-points, cell with vacuum): from 17 s (35 atoms, 3 steps) to 31 s (40 atoms, 4 steps) on 16 vCPUs (AMD EPYC), summing to 86 s.", "r²SCAN relaxation in a fixed cell, 2 runs (16 k-points, cell with vacuum): 10 s (10 atoms, 3 steps) and 13 s (15 atoms, 2 steps) on 4 vCPUs (AMD EPYC).", "r²SCAN single point, 3 runs (cell with vacuum): from 11 s (25 atoms, 15 k-points) to 23 s (40 atoms, 10 k-points) on 16 vCPUs (AMD EPYC), summing to 51 s.", "r²SCAN single point, 9 runs: from 6 s (5 atoms, 100 k-points) to 54 s (30 atoms, 10 k-points, cell with vacuum) on 4 vCPUs (AMD EPYC), summing to 2.7 min.", "r²SCAN single point with band energies, 2 runs (cell with vacuum): 50 s (35 atoms, 15 k-points, bands at 35 k-points) and 51 s (40 atoms, 10 k-points, bands at 21 k-points) on 16 vCPUs (AMD EPYC).", "r²SCAN single point with band energies, 3 runs: from 6 s (5 atoms, 75 k-points, bands at 1 k-point) to 20 s (15 atoms, 25 k-points, bands at 16 k-points, cell with vacuum) on 4 vCPUs (AMD EPYC), summing to 33 s.", "HSE06 single point (5 atoms, 144 k-points): 13 s on 16 vCPUs (AMD EPYC).", "HSE06 single point, 3 runs (cell with vacuum): from 25 s (10 atoms, 9 k-points) to 12 min (30 atoms, 6 k-points) on 16 vCPUs (AMD EPYC), summing to 19 min.", "Together these used 7.6 vCPU-hours.", "These runs were for 3 cuts of its faces together."]}}